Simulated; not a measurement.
{"series": "A molecule breaks one of a surface atom's bonds (the etchant: H₂O; the surface: Si₀.₅Ge₀.₅(100)-(2×1), with one H on each dimer atom; the site: 2; the bond: to *Si (a back bond); the atom's end groups: (OH)₃; the atom's bonds to the solid: 1; the earlier steps: 2 × H₂O)", "what_changes": "the proton's relay", "about": "These values are gathered from the members' own records, and the series may have further members that aren't given here. A pair of members is compared in the methods that have both. The methods disagree on it if two put it in opposite orders, each by more than any stated margin, and it's otherwise too close to tell if one is within that margin. Signs are counted likewise. A percentage is null where the mean size is within the margin. Agreement between methods doesn't show that they're right.", "quantities": [{"quantity": "the barrier from the lowest earlier minimum on the surface to the saddle, in eV", "methods_and_checks": ["Plane-wave PAW DFT on slabs in VASP 6.6.1, with no zero-point terms. A learned potential proposed the structures, r²SCAN+rVV10 converged them, and any other method is a single point on those. Where 17 saddles from the same search were set against experiments, mostly for small molecules on silicon and metals, r²SCAN+rVV10's energy from the gas was off by 0.38 eV on average (70% of their mean size), and too low in 16. Against seven measured activation energies of eliminations from silanes, halodisilanes and germanes in the gas, r²SCAN+rVV10 with zero-point terms was off by 0.18 eV on average (8%), and missed our mark on the changes between like reactions (0.28 eV off, or about 100% of their mean size). On those molecules ωB97M-V (7%) and CCSD(T) (5%) met our marks. The highest step of one atom's removal didn't predict the measured activation energies of eight whole etches of Si and SiO₂, and missed our mark. Three of those, all by halogens or their atoms, had a stage for which no path to a stable product was found, and the other five were off by 0.8 eV on average (about 80%). These checks, and any counts of repeated searches, are from calculations in our DFT code, another code. The quickest 26 of 28 steps that were searched afresh in both codes had the same sort of outcome, though in one a search found only a part of the path. Their r²SCAN+rVV10 barriers and other energies differed by a mean 0.018 eV (under 2%), and by at most 0.05 eV but for two reaction energies (0.13 and 0.28 eV), whose searches probably found different products. The other 2 weren't compared. RPBE has no dispersion term, so can put a state that dispersion binds, as it does a large adsorbed molecule, far too high. The methods' agreement is therefore also counted without it. A value “on a cluster” is a hybrid's on the slab, corrected to the named method on a cluster that is cut from it, and so isn't independent of that hybrid's."], "members": [{"member": "H₂O", "note": "Its own record lists a doubt. Earlier steps left its group in a pit, and the value includes the relief of any strain there.", "r²SCAN+rVV10": 1.02, "CCSD(T) on a cluster": 1.15, "HSE06-D3(BJ)": 1.06, "rev-vdW-DF2": 1.04, "RPBE": 1.03, "ωB97M-V on a cluster": 1.03}, {"member": "none", "note": "Its own record lists a doubt. Earlier steps left its group in a pit, and the value includes the relief of any strain there.", "r²SCAN+rVV10": 1.49, "CCSD(T) on a cluster": 1.57, "HSE06-D3(BJ)": 1.5, "rev-vdW-DF2": 1.4, "RPBE": 1.41, "ωB97M-V on a cluster": 1.47}], "agreement": {"margin": 0.03, "all methods but CCSD(T) on a cluster and RPBE and ωB97M-V on a cluster": {"on_each_member's_sign": {"agree": 2, "disagree": 0}, "on_each_pair's_order": {"agree": 1, "disagree": 0}}, "all methods": {"on_each_member's_sign": {"agree": 2, "disagree": 0}, "on_each_pair's_order": {"agree": 1, "disagree": 0}}, "HSE06-D3(BJ) against r²SCAN+rVV10": {"on_each_member's_sign": {"agree": 2, "disagree": 0}, "on_each_pair's_order": {"agree": 1, "disagree": 0}, "mean_difference": 0.025, "mean_absolute_difference_as_percent_of_the_mean_size": 2.0, "mean_absolute_difference_in_changes_between_members_as_percent_of_their_mean_size": 6.4}, "rev-vdW-DF2 against r²SCAN+rVV10": {"on_each_member's_sign": {"agree": 2, "disagree": 0}, "on_each_pair's_order": {"agree": 1, "disagree": 0}, "mean_difference": -0.035, "mean_absolute_difference_as_percent_of_the_mean_size": 4.4, "mean_absolute_difference_in_changes_between_members_as_percent_of_their_mean_size": 23.4}, "CCSD(T) on a cluster against r²SCAN+rVV10": {"on_each_member's_sign": {"agree": 2, "disagree": 0}, "on_each_pair's_order": {"agree": 1, "disagree": 0}, "mean_difference": 0.105, "mean_absolute_difference_as_percent_of_the_mean_size": 8.4, "mean_absolute_difference_in_changes_between_members_as_percent_of_their_mean_size": 10.6}, "RPBE against r²SCAN+rVV10": {"on_each_member's_sign": {"agree": 2, "disagree": 0}, "on_each_pair's_order": {"agree": 1, "disagree": 0}, "mean_difference": -0.035, "mean_absolute_difference_as_percent_of_the_mean_size": 3.6, "mean_absolute_difference_in_changes_between_members_as_percent_of_their_mean_size": 19.1}, "ωB97M-V on a cluster against r²SCAN+rVV10": {"on_each_member's_sign": {"agree": 2, "disagree": 0}, "on_each_pair's_order": {"agree": 1, "disagree": 0}, "mean_difference": -0.005, "mean_absolute_difference_as_percent_of_the_mean_size": 1.2, "mean_absolute_difference_in_changes_between_members_as_percent_of_their_mean_size": 6.4}}}, {"quantity": "the largest rise on the whole way from the reactants to the products, any desorption included, in eV", "methods_and_checks": ["Plane-wave PAW DFT on slabs in VASP 6.6.1, with no zero-point terms. A learned potential proposed the structures, r²SCAN+rVV10 converged them, and any other method is a single point on those. Where 17 saddles from the same search were set against experiments, mostly for small molecules on silicon and metals, r²SCAN+rVV10's energy from the gas was off by 0.38 eV on average (70% of their mean size), and too low in 16. Against seven measured activation energies of eliminations from silanes, halodisilanes and germanes in the gas, r²SCAN+rVV10 with zero-point terms was off by 0.18 eV on average (8%), and missed our mark on the changes between like reactions (0.28 eV off, or about 100% of their mean size). On those molecules ωB97M-V (7%) and CCSD(T) (5%) met our marks. The highest step of one atom's removal didn't predict the measured activation energies of eight whole etches of Si and SiO₂, and missed our mark. Three of those, all by halogens or their atoms, had a stage for which no path to a stable product was found, and the other five were off by 0.8 eV on average (about 80%). These checks, and any counts of repeated searches, are from calculations in our DFT code, another code. The quickest 26 of 28 steps that were searched afresh in both codes had the same sort of outcome, though in one a search found only a part of the path. Their r²SCAN+rVV10 barriers and other energies differed by a mean 0.018 eV (under 2%), and by at most 0.05 eV but for two reaction energies (0.13 and 0.28 eV), whose searches probably found different products. The other 2 weren't compared. RPBE has no dispersion term, so can put a state that dispersion binds, as it does a large adsorbed molecule, far too high. The methods' agreement is therefore also counted without it. A value “on a cluster” is a hybrid's on the slab, corrected to the named method on a cluster that is cut from it, and so isn't independent of that hybrid's."], "members": [{"member": "H₂O", "note": "Its own record lists a doubt. Earlier steps left its group in a pit, and the value includes the relief of any strain there.", "r²SCAN+rVV10": 1.02, "CCSD(T) on a cluster": 1.15, "HSE06-D3(BJ)": 1.06, "rev-vdW-DF2": 1.04, "RPBE": 1.03, "ωB97M-V on a cluster": 1.03}, {"member": "none", "note": "Its own record lists a doubt. Earlier steps left its group in a pit, and the value includes the relief of any strain there.", "r²SCAN+rVV10": 1.49, "CCSD(T) on a cluster": 1.57, "HSE06-D3(BJ)": 1.5, "rev-vdW-DF2": 1.4, "RPBE": 1.41, "ωB97M-V on a cluster": 1.47}], "agreement": {"margin": 0.03, "all methods but CCSD(T) on a cluster and RPBE and ωB97M-V on a cluster": {"on_each_member's_sign": {"agree": 2, "disagree": 0}, "on_each_pair's_order": {"agree": 1, "disagree": 0}}, "all methods": {"on_each_member's_sign": {"agree": 2, "disagree": 0}, "on_each_pair's_order": {"agree": 1, "disagree": 0}}, "HSE06-D3(BJ) against r²SCAN+rVV10": {"on_each_member's_sign": {"agree": 2, "disagree": 0}, "on_each_pair's_order": {"agree": 1, "disagree": 0}, "mean_difference": 0.025, "mean_absolute_difference_as_percent_of_the_mean_size": 2.0, "mean_absolute_difference_in_changes_between_members_as_percent_of_their_mean_size": 6.4}, "rev-vdW-DF2 against r²SCAN+rVV10": {"on_each_member's_sign": {"agree": 2, "disagree": 0}, "on_each_pair's_order": {"agree": 1, "disagree": 0}, "mean_difference": -0.035, "mean_absolute_difference_as_percent_of_the_mean_size": 4.4, "mean_absolute_difference_in_changes_between_members_as_percent_of_their_mean_size": 23.4}, "CCSD(T) on a cluster against r²SCAN+rVV10": {"on_each_member's_sign": {"agree": 2, "disagree": 0}, "on_each_pair's_order": {"agree": 1, "disagree": 0}, "mean_difference": 0.105, "mean_absolute_difference_as_percent_of_the_mean_size": 8.4, "mean_absolute_difference_in_changes_between_members_as_percent_of_their_mean_size": 10.6}, "RPBE against r²SCAN+rVV10": {"on_each_member's_sign": {"agree": 2, "disagree": 0}, "on_each_pair's_order": {"agree": 1, "disagree": 0}, "mean_difference": -0.035, "mean_absolute_difference_as_percent_of_the_mean_size": 3.6, "mean_absolute_difference_in_changes_between_members_as_percent_of_their_mean_size": 19.1}, "ωB97M-V on a cluster against r²SCAN+rVV10": {"on_each_member's_sign": {"agree": 2, "disagree": 0}, "on_each_pair's_order": {"agree": 1, "disagree": 0}, "mean_difference": -0.005, "mean_absolute_difference_as_percent_of_the_mean_size": 1.2, "mean_absolute_difference_in_changes_between_members_as_percent_of_their_mean_size": 6.4}}}, {"quantity": "the saddle's energy from the gas, in eV", "methods_and_checks": ["Plane-wave PAW DFT on slabs in VASP 6.6.1, with no zero-point terms. A learned potential proposed the structures, r²SCAN+rVV10 converged them, and any other method is a single point on those. Where 17 saddles from the same search were set against experiments, mostly for small molecules on silicon and metals, r²SCAN+rVV10's energy from the gas was off by 0.38 eV on average (70% of their mean size), and too low in 16. Against seven measured activation energies of eliminations from silanes, halodisilanes and germanes in the gas, r²SCAN+rVV10 with zero-point terms was off by 0.18 eV on average (8%), and missed our mark on the changes between like reactions (0.28 eV off, or about 100% of their mean size). On those molecules ωB97M-V (7%) and CCSD(T) (5%) met our marks. The highest step of one atom's removal didn't predict the measured activation energies of eight whole etches of Si and SiO₂, and missed our mark. Three of those, all by halogens or their atoms, had a stage for which no path to a stable product was found, and the other five were off by 0.8 eV on average (about 80%). These checks, and any counts of repeated searches, are from calculations in our DFT code, another code. The quickest 26 of 28 steps that were searched afresh in both codes had the same sort of outcome, though in one a search found only a part of the path. Their r²SCAN+rVV10 barriers and other energies differed by a mean 0.018 eV (under 2%), and by at most 0.05 eV but for two reaction energies (0.13 and 0.28 eV), whose searches probably found different products. The other 2 weren't compared. RPBE has no dispersion term, so can put a state that dispersion binds, as it does a large adsorbed molecule, far too high. The methods' agreement is therefore also counted without it. A value “on a cluster” is a hybrid's on the slab, corrected to the named method on a cluster that is cut from it, and so isn't independent of that hybrid's."], "members": [{"member": "H₂O", "note": "Its own record lists a doubt. Earlier steps left its group in a pit, and the value includes the relief of any strain there.", "r²SCAN+rVV10": -0.02, "CCSD(T) on a cluster": 0.28, "HSE06-D3(BJ)": 0.11, "rev-vdW-DF2": 0.06, "RPBE": 0.63, "ωB97M-V on a cluster": 0.12}, {"member": "none", "note": "Its own record lists a doubt. Earlier steps left its group in a pit, and the value includes the relief of any strain there.", "r²SCAN+rVV10": 1.0, "CCSD(T) on a cluster": 1.16, "HSE06-D3(BJ)": 1.07, "rev-vdW-DF2": 0.96, "RPBE": 1.25, "ωB97M-V on a cluster": 1.05}], "agreement": {"margin": 0.03, "all methods but CCSD(T) on a cluster and RPBE and ωB97M-V on a cluster": {"on_each_member's_sign": {"agree": 1, "disagree": 0, "too_close_to_tell": 1}, "on_each_pair's_order": {"agree": 1, "disagree": 0}}, "all methods": {"on_each_member's_sign": {"agree": 1, "disagree": 0, "too_close_to_tell": 1}, "on_each_pair's_order": {"agree": 1, "disagree": 0}}, "HSE06-D3(BJ) against r²SCAN+rVV10": {"on_each_member's_sign": {"agree": 1, "disagree": 0, "too_close_to_tell": 1}, "on_each_pair's_order": {"agree": 1, "disagree": 0}, "mean_difference": 0.1, "mean_absolute_difference_as_percent_of_the_mean_size": 19.6, "mean_absolute_difference_in_changes_between_members_as_percent_of_their_mean_size": 5.9}, "rev-vdW-DF2 against r²SCAN+rVV10": {"on_each_member's_sign": {"agree": 1, "disagree": 0, "too_close_to_tell": 1}, "on_each_pair's_order": {"agree": 1, "disagree": 0}, "mean_difference": 0.02, "mean_absolute_difference_as_percent_of_the_mean_size": 11.8, "mean_absolute_difference_in_changes_between_members_as_percent_of_their_mean_size": 11.8}, "CCSD(T) on a cluster against r²SCAN+rVV10": {"on_each_member's_sign": {"agree": 1, "disagree": 0, "too_close_to_tell": 1}, "on_each_pair's_order": {"agree": 1, "disagree": 0}, "mean_difference": 0.23, "mean_absolute_difference_as_percent_of_the_mean_size": 45.1, "mean_absolute_difference_in_changes_between_members_as_percent_of_their_mean_size": 13.7}, "RPBE against r²SCAN+rVV10": {"on_each_member's_sign": {"agree": 1, "disagree": 0, "too_close_to_tell": 1}, "on_each_pair's_order": {"agree": 1, "disagree": 0}, "mean_difference": 0.45, "mean_absolute_difference_as_percent_of_the_mean_size": 88.2, "mean_absolute_difference_in_changes_between_members_as_percent_of_their_mean_size": 39.2}, "ωB97M-V on a cluster against r²SCAN+rVV10": {"on_each_member's_sign": {"agree": 1, "disagree": 0, "too_close_to_tell": 1}, "on_each_pair's_order": {"agree": 1, "disagree": 0}, "mean_difference": 0.095, "mean_absolute_difference_as_percent_of_the_mean_size": 18.6, "mean_absolute_difference_in_changes_between_members_as_percent_of_their_mean_size": 8.8}}}, {"quantity": "the adsorption energy, in eV", "methods_and_checks": ["Plane-wave PAW DFT on slabs in VASP 6.6.1, with no zero-point terms. A learned potential proposed the structures, r²SCAN+rVV10 converged them, and any other method is a single point on those. Where 17 saddles from the same search were set against experiments, mostly for small molecules on silicon and metals, r²SCAN+rVV10's energy from the gas was off by 0.38 eV on average (70% of their mean size), and too low in 16. Against seven measured activation energies of eliminations from silanes, halodisilanes and germanes in the gas, r²SCAN+rVV10 with zero-point terms was off by 0.18 eV on average (8%), and missed our mark on the changes between like reactions (0.28 eV off, or about 100% of their mean size). On those molecules ωB97M-V (7%) and CCSD(T) (5%) met our marks. The highest step of one atom's removal didn't predict the measured activation energies of eight whole etches of Si and SiO₂, and missed our mark. Three of those, all by halogens or their atoms, had a stage for which no path to a stable product was found, and the other five were off by 0.8 eV on average (about 80%). These checks, and any counts of repeated searches, are from calculations in our DFT code, another code. The quickest 26 of 28 steps that were searched afresh in both codes had the same sort of outcome, though in one a search found only a part of the path. Their r²SCAN+rVV10 barriers and other energies differed by a mean 0.018 eV (under 2%), and by at most 0.05 eV but for two reaction energies (0.13 and 0.28 eV), whose searches probably found different products. The other 2 weren't compared. RPBE has no dispersion term, so can put a state that dispersion binds, as it does a large adsorbed molecule, far too high. The methods' agreement is therefore also counted without it. A value “on a cluster” is a hybrid's on the slab, corrected to the named method on a cluster that is cut from it, and so isn't independent of that hybrid's."], "members": [{"member": "H₂O", "note": "Its own record lists a doubt. Earlier steps left its group in a pit, and the value includes the relief of any strain there.", "r²SCAN+rVV10": -1.04, "CCSD(T) on a cluster": -0.87, "HSE06-D3(BJ)": -0.95, "rev-vdW-DF2": -0.98, "RPBE": -0.4, "ωB97M-V on a cluster": -0.91}, {"member": "none", "note": "Its own record lists a doubt. Earlier steps left its group in a pit, and the value includes the relief of any strain there.", "r²SCAN+rVV10": -0.49, "CCSD(T) on a cluster": -0.41, "HSE06-D3(BJ)": -0.43, "rev-vdW-DF2": -0.44, "RPBE": -0.16, "ωB97M-V on a cluster": -0.43}], "agreement": {"margin": 0.03, "all methods but CCSD(T) on a cluster and RPBE and ωB97M-V on a cluster": {"on_each_member's_sign": {"agree": 2, "disagree": 0}, "on_each_pair's_order": {"agree": 1, "disagree": 0}}, "all methods": {"on_each_member's_sign": {"agree": 2, "disagree": 0}, "on_each_pair's_order": {"agree": 1, "disagree": 0}}, "HSE06-D3(BJ) against r²SCAN+rVV10": {"on_each_member's_sign": {"agree": 2, "disagree": 0}, "on_each_pair's_order": {"agree": 1, "disagree": 0}, "mean_difference": 0.075, "mean_absolute_difference_as_percent_of_the_mean_size": 9.8, "mean_absolute_difference_in_changes_between_members_as_percent_of_their_mean_size": 5.5}, "rev-vdW-DF2 against r²SCAN+rVV10": {"on_each_member's_sign": {"agree": 2, "disagree": 0}, "on_each_pair's_order": {"agree": 1, "disagree": 0}, "mean_difference": 0.055, "mean_absolute_difference_as_percent_of_the_mean_size": 7.2, "mean_absolute_difference_in_changes_between_members_as_percent_of_their_mean_size": 1.8}, "CCSD(T) on a cluster against r²SCAN+rVV10": {"on_each_member's_sign": {"agree": 2, "disagree": 0}, "on_each_pair's_order": {"agree": 1, "disagree": 0}, "mean_difference": 0.125, "mean_absolute_difference_as_percent_of_the_mean_size": 16.3, "mean_absolute_difference_in_changes_between_members_as_percent_of_their_mean_size": 16.4}, "RPBE against r²SCAN+rVV10": {"on_each_member's_sign": {"agree": 2, "disagree": 0}, "on_each_pair's_order": {"agree": 1, "disagree": 0}, "mean_difference": 0.485, "mean_absolute_difference_as_percent_of_the_mean_size": 63.4, "mean_absolute_difference_in_changes_between_members_as_percent_of_their_mean_size": 56.4}, "ωB97M-V on a cluster against r²SCAN+rVV10": {"on_each_member's_sign": {"agree": 2, "disagree": 0}, "on_each_pair's_order": {"agree": 1, "disagree": 0}, "mean_difference": 0.095, "mean_absolute_difference_as_percent_of_the_mean_size": 12.4, "mean_absolute_difference_in_changes_between_members_as_percent_of_their_mean_size": 12.7}}}, {"quantity": "the reaction energy, in eV", "methods_and_checks": ["Plane-wave PAW DFT on slabs in VASP 6.6.1, with no zero-point terms. A learned potential proposed the structures, r²SCAN+rVV10 converged them, and any other method is a single point on those. Where 17 saddles from the same search were set against experiments, mostly for small molecules on silicon and metals, r²SCAN+rVV10's energy from the gas was off by 0.38 eV on average (70% of their mean size), and too low in 16. Against seven measured activation energies of eliminations from silanes, halodisilanes and germanes in the gas, r²SCAN+rVV10 with zero-point terms was off by 0.18 eV on average (8%), and missed our mark on the changes between like reactions (0.28 eV off, or about 100% of their mean size). On those molecules ωB97M-V (7%) and CCSD(T) (5%) met our marks. The highest step of one atom's removal didn't predict the measured activation energies of eight whole etches of Si and SiO₂, and missed our mark. Three of those, all by halogens or their atoms, had a stage for which no path to a stable product was found, and the other five were off by 0.8 eV on average (about 80%). These checks, and any counts of repeated searches, are from calculations in our DFT code, another code. The quickest 26 of 28 steps that were searched afresh in both codes had the same sort of outcome, though in one a search found only a part of the path. Their r²SCAN+rVV10 barriers and other energies differed by a mean 0.018 eV (under 2%), and by at most 0.05 eV but for two reaction energies (0.13 and 0.28 eV), whose searches probably found different products. The other 2 weren't compared. RPBE has no dispersion term, so can put a state that dispersion binds, as it does a large adsorbed molecule, far too high. The methods' agreement is therefore also counted without it. A value “on a cluster” is a hybrid's on the slab, corrected to the named method on a cluster that is cut from it, and so isn't independent of that hybrid's. A relay comes back unchanged, so it can't change this energy. Any differences here only show which forms of the surface and the product each case's search found."], "members": [{"member": "H₂O", "note": "Its own record lists a doubt. Earlier steps left its group in a pit, and the value includes the relief of any strain there.", "r²SCAN+rVV10": -1.14, "CCSD(T) on a cluster": -1.14, "HSE06-D3(BJ)": -0.92, "rev-vdW-DF2": -0.98, "RPBE": -1.7, "ωB97M-V on a cluster": -1.14}, {"member": "none", "note": "Its own record lists a doubt. Earlier steps left its group in a pit, and the value includes the relief of any strain there.", "r²SCAN+rVV10": -1.14, "CCSD(T) on a cluster": -1.14, "HSE06-D3(BJ)": -0.93, "rev-vdW-DF2": -0.98, "RPBE": -1.7, "ωB97M-V on a cluster": -1.14}], "agreement": {"margin": 0.03, "all methods but CCSD(T) on a cluster and RPBE and ωB97M-V on a cluster": {"on_each_member's_sign": {"agree": 2, "disagree": 0}, "on_each_pair's_order": {"agree": 0, "disagree": 0, "too_close_to_tell": 1}}, "all methods": {"on_each_member's_sign": {"agree": 2, "disagree": 0}, "on_each_pair's_order": {"agree": 0, "disagree": 0, "too_close_to_tell": 1}}, "HSE06-D3(BJ) against r²SCAN+rVV10": {"on_each_member's_sign": {"agree": 2, "disagree": 0}, "on_each_pair's_order": {"agree": 0, "disagree": 0, "too_close_to_tell": 1}, "mean_difference": 0.215, "mean_absolute_difference_as_percent_of_the_mean_size": 18.9, "mean_absolute_difference_in_changes_between_members_as_percent_of_their_mean_size": null}, "rev-vdW-DF2 against r²SCAN+rVV10": {"on_each_member's_sign": {"agree": 2, "disagree": 0}, "on_each_pair's_order": {"agree": 0, "disagree": 0, "too_close_to_tell": 1}, "mean_difference": 0.16, "mean_absolute_difference_as_percent_of_the_mean_size": 14.0, "mean_absolute_difference_in_changes_between_members_as_percent_of_their_mean_size": null}, "CCSD(T) on a cluster against r²SCAN+rVV10": {"on_each_member's_sign": {"agree": 2, "disagree": 0}, "on_each_pair's_order": {"agree": 0, "disagree": 0, "too_close_to_tell": 1}, "mean_difference": 0.0, "mean_absolute_difference_as_percent_of_the_mean_size": 0.0, "mean_absolute_difference_in_changes_between_members_as_percent_of_their_mean_size": null}, "RPBE against r²SCAN+rVV10": {"on_each_member's_sign": {"agree": 2, "disagree": 0}, "on_each_pair's_order": {"agree": 0, "disagree": 0, "too_close_to_tell": 1}, "mean_difference": -0.56, "mean_absolute_difference_as_percent_of_the_mean_size": 49.1, "mean_absolute_difference_in_changes_between_members_as_percent_of_their_mean_size": null}, "ωB97M-V on a cluster against r²SCAN+rVV10": {"on_each_member's_sign": {"agree": 2, "disagree": 0}, "on_each_pair's_order": {"agree": 0, "disagree": 0, "too_close_to_tell": 1}, "mean_difference": 0.0, "mean_absolute_difference_as_percent_of_the_mean_size": 0.0, "mean_absolute_difference_in_changes_between_members_as_percent_of_their_mean_size": null}}}]}